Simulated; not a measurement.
{"formula": "Mg3PtSn", "space_group": "C2/m", "property": "optical response and colour of a metal", "method": {"name": "r²SCAN", "program": "dft", "known_error": "In our tests on 21 metals, its reflectance near 633 nm missed the measured one by 4 percentage points in the median, but by 19 to 28 in copper, TiN and AuAl₂, and in an earlier test by 38 in VN."}, "notes": ["The spectrum is that of independent particles, without local fields or spin–orbit coupling. The free electrons' damping isn't calculated, but taken as 0.1 eV. The transitions between bands are smeared by 0.1 eV, and their lifetimes, which would smooth peaks and dips, are left out.", "A reflectance is a flat surface's at normal incidence, and the colour is that of its mirror reflection in daylight. They and ε are means over polarisations. The film is free-standing and has that mean ε, and the sunlight is AM1.5G. The sphere is far smaller than the wavelength, and a value for a range is a mean over photon energy. The dip is the lowest clear local minimum from 390 to 750 nm, and its place is only rough.", "The lowest plasmon is taken as the first energy at which ε₁ rises through zero with an ε₂ under 2, or under 5 if that zero is sharp. The strongest peak of energy loss can lie far higher. Over 8 eV ε₁ often grazes zero, so the plasmon can be many eV wide, and another zero could have counted. Its energy hasn't been tested against measurement."], "structure": {"cell": {"a": 10.339, "b": 4.492, "c": 8.946, "beta": 90.99}, "sites": [["Mg", "4i", 0.1042, 0, 0.1363], ["Mg", "4i", 0.1167, 0, 0.6112], ["Mg", "4i", 0.3921, 0, 0.1342], ["Pt", "4i", 0.2414, 0, 0.8808], ["Sn", "4i", 0.3983, 0, 0.631]], "relaxed_in": "r²SCAN", "starting_structure": "a calculated one from the Alexandria database"}, "values": {"unscreened_plasma_energy_of_free_electrons_eV": 5.33, "least_unscreened_plasma_energy_over_polarisations_eV": 3.72, "polarisation_of_plasmon_and_onset": "in the direction in which the crystal conducts best", "lowest_plasmon_eV": 11.99, "interband_onset_eV": null, "reflectance_percent": {"450 nm": 61, "550 nm": 57, "633 nm": 57, "650 nm": 57}, "permittivity_at_633_nm": {"ε1": -3.7, "ε2": 17}, "dip_in_reflectance": {"wavelength_nm": 670, "reflectance_percent": 56}, "interband_ε2": {"0.5 eV": 52, "0.75 eV": 41, "1 eV": 32, "1.25 eV": 26, "1.5 eV": 20, "2 eV": 17, "3 eV": 13, "5 eV": 4.3}, "plasmonic_quality_−ε1/ε2_at_633_nm": 0.22, "colour_CIELAB": {"L*": 81, "a*": 0, "b*": -3, "C*": 3}, "sunlight_absorbed_by_an_opaque_piece_percent": 35, "daylight_through_a_10_nm_film_percent": 23, "width_of_hyperbolic_range_eV": 0.0, "absorption_of_a_small_sphere_in_water_um2_per_um3": {"400 to 700 nm": 14, "700 to 1350 nm": 5.5}, "mean_interband_ε2_from_800_to_2500_nm": 33}, "ground_state": {"method": "r²SCAN", "program": "dft", "energy_above_hull_meV_per_atom": 81, "magnetic_order": "none"}, "notes_on_the_results": {"notes": ["The free electrons' plasma energy is 5.33 eV (6.7 at 33° from c, 5.2 along b and 3.7 at 34° from a). The plasmon is given for light polarised in the direction in which the crystal conducts best. With the transitions between bands, the lowest plasmon lies at 11.99 eV, where that polarisation's ε₁ rises through zero and ε₂, with the free electrons' part, is 0.69.", "For light polarised in the direction in which the crystal conducts best, the ε₂ of the transitions between bands is already over 1 at 0.3 eV, the lowest energy that is looked at, so no onset is given. A clear window, in which it stays under 1 just above the plasmon, is looked for only where the plasmon lies under 5 eV.", "At 633 nm, by axis, ε is −16 + 17i at 37° from a, −0.49 + 20i at 38° from c and 5.6 + 14i along b. Depending on the polarisation, the reflectance runs from 43 to 72%, a contrast of 28 points by the unrounded values.", "The absorption of a small sphere of it in water has no strong, clear peak between 0.5 and 5 eV, but rises to 125 μm² per μm³ by 5 eV. The sphere's plasmon needs ε₁ near −3.5 and a small ε₂.", "From 1.75 eV to 2.37 eV, ε₁ is negative for one polarisation and positive for another, and that is the widest of several such stretches. But to count as hyperbolic it has to be larger in size than ε₂ in both, and no such range is 0.05 eV wide. Within that stretch it comes nearest at 1.96 eV, where ε is −16 + 17i at 37° from a and 5.6 + 14i along b."]}, "run_times": {"this_property": ["r²SCAN single point with independent-particle optics (10 atoms, 300 k-points, 134 bands, k·p interpolation between the k-points): 42 s on 16 vCPUs (AMD EPYC)."]}}